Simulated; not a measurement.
{"formula": "BaCaAs2", "space_group": "P-6m2", "property": "Raman spectrum", "method": {"name": "harmonic modes at Γ, from force constants by displacements in r²SCAN+rVV10, and Born charges and Raman tensors by perturbation theory in r²SCAN, with Placzek's formula for a powder's areas at 532 nm and 300 K, off resonance", "program": "The DFT code, with our own scripts for the modes, their symmetries and their areas", "known_error": "In our tests on 40 insulators, half of 110 measured Raman lines were met within 1.4%, and nine in ten within 7%."}, "notes": ["Strongest means of largest area. Widths aren't calculated, and a narrow line may stand taller.", "Only a few kinds of bond are examined in naming a mode's motion, so it may also stretch others."], "caution": "Some of these results are doubtful; see the notes after them.", "values": {"lines_allowed_by_symmetry": 4, "strongest_line_cm-1": null, "strongest_line_percent_of_area": null, "strongest_line_efficiency_1e-9_per_cm_per_sr": null, "total_efficiency_1e-9_per_cm_per_sr": null, "lines": [{"frequency_cm-1": 101, "symmetry": "E″", "area_percent_of_strongest": null, "kinetic_energy_and_motion": "As 100%; turns As₂ groups"}, {"frequency_cm-1": 103, "symmetry": "E′", "area_percent_of_strongest": null, "kinetic_energy_and_motion": "Ba 58%, As 32%"}, {"frequency_cm-1": 205, "symmetry": "E′", "area_percent_of_strongest": null, "kinetic_energy_and_motion": "Ca 78%, As 22%"}, {"frequency_cm-1": 231, "symmetry": "A1′", "area_percent_of_strongest": null, "kinetic_energy_and_motion": "As 100%; stretches As–As"}], "optical_modes_by_where_symmetry_allows_them": {"Raman": "A1′ + E″", "infrared": "2A2″", "Raman and infrared": "2E′"}, "mean_electronic_permittivity": 7.38}, "structure": {"cell": {"a": 4.751, "c": 6.362}, "sites": [["Ba", "1a", 0, 0, 0], ["Ca", "1d", "1/3", "2/3", 0.5], ["As", "2i", "2/3", "1/3", 0.3019]], "relaxed_in": "r²SCAN+rVV10", "starting_structure": "a calculated one from the Open Quantum Materials Database"}, "ground_state": {"method": "r²SCAN+rVV10", "program": "dft", "energy_above_hull_meV_per_atom": 2, "magnetic_order": "none"}, "notes_on_the_results": {"notes": ["In r²SCAN+rVV10 the crystal has almost no gap, so any laser would be in resonance. So the lines' areas are unsettled, and nothing that rests on them counts as a value.", "By the unsettled areas, the line of largest area, at 231 cm⁻¹ and of symmetry A1′, has an efficiency of 5331 × 10⁻⁹ per cm and steradian, and 81% of the area of all the transverse lines. Together, they have 6588 × 10⁻⁹ per cm and steradian.", "In the vibration at 231 cm⁻¹, with the largest move of an atom taken as 0.1 Å, the first-order changes of length include +0.20 Å for As–As (2.52 Å long), +0.04 Å for Ca–As (3.02 Å long) and −0.06 Å for Ba–As (3.35 Å long).", "With a least direct gap of only 0.74 eV in r²SCAN+rVV10, the Raman strengths are rough, and in our test a gap of 1.2 eV gave ZnO the wrong strongest line. They grow fast as a gap narrows, so any error in the gap shows in them, and a laser of 2.33 eV that is near the real gap, or above it, gives other strengths, by resonance.", "Polar modes are given at their transverse frequencies, with only the Raman area that is scattered within about 15 cm⁻¹ of those. Their longitudinal and oblique waves scatter at other frequencies, up to 237 cm⁻¹, and are left out of the lines, the total and the shares.", "A separate calculation of its harmonic spectrum, by frozen waves, found no imaginary mode at its own wavevectors.", "The remaining notes are on the crystal's structure and ground state.", "In r²SCAN+rVV10, a gap as narrow as this crystal's is often half the real one, or less."]}, "run_times": {"this_property": ["r²SCAN+rVV10 finite-difference Γ-point phonons with their ground state (4 atoms, 384 k-points): 29 s on 16 vCPUs (AMD EPYC).", "r²SCAN DFPT permittivity and Born charges with their ground state (4 atoms, 384 k-points, 968-point k-mesh for the density and further k-points of its own for the field's response): 56 s on 4 vCPUs (AMD EPYC).", "r²SCAN DFPT Raman tensors and χ⁽²⁾ with their ground state (4 atoms, 100 k-points, 1,690-point k-mesh for the density and further k-points of its own for the field's response): 2.0 min on 16 vCPUs (AMD EPYC).", "Together these used 43 vCPU-minutes."]}}